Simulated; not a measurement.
{"formula": "RbInAl2Br8", "space_group": "R-3", "property": "Bader charges", "method": {"name": "r²SCAN+rVV10, with Bader's analysis of the density", "program": "our DFT code", "known_error": "In our tests on over 100 crystals, our DFT code's and VASP's mean charges of an element differed by 0.01 e in the median, and by about 0.3 e at most, in perchlorates, where our DFT code's match a calculation with all the electrons."}, "notes": ["A Bader charge is not an oxidation state: in a salt it's usually smaller, and in an alloy it also counts how the atoms share the space.", "Our own script averages the atoms' charges, and gives any maximum of the density on a bond between two like atoms of a non-metal or metalloid to those atoms.", "The remaining notes are on the crystal's structure and ground state.", "The gap of a halide in r²SCAN+rVV10 is typically 25 to 35% too narrow, by our tests."], "values": {"mean_charges_e": {"Rb": 0.88, "In": 0.78, "Al": 2.36, "Br": -0.8}, "mean_basin_volumes_Å3": {"Rb": 30.8, "In": 32.7, "Al": 5.3, "Br": 41.5}}, "structure": {"cell": {"a": 7.01, "c": 28.672}, "sites": [["Rb", "3a", 0, 0, 0], ["In", "3b", 0, 0, 0.5], ["Al", "6c", 0, 0, 0.2579], ["Br", "6c", 0, 0, 0.338], ["Br", "18f", -0.0038, 0.3917, 0.4359]], "relaxed_in": "r²SCAN+rVV10", "starting_structure": "a calculated one from the Alexandria database"}, "ground_state": {"method": "r²SCAN+rVV10", "program": "our DFT code", "energy_above_hull_meV_per_atom": 8, "magnetic_order": "none"}, "run_times": {"this_property": ["Our DFT code, r²SCAN+rVV10 single point with Bader charges (12 atoms, 108 k-points): 14 s on 16 vCPUs (Intel Xeon)."]}}